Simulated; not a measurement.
{"formula": "Sr6Bi2Al12O27", "space_group": "R3", "property": "elastic stiffness", "method": {"name": "r²SCAN, from the stresses under strains of about 1% with the atoms relaxed, at 0 K", "program": "dft", "known_error": "In our tests of r²SCAN on semiconductors and insulators without moments, the bulk modulus was typically 6% from the measured one (167 crystals), and the shear modulus 4%, mostly too high (57)."}, "notes": ["The constants are the independent ones, in Voigt's notation, with x along a and y in the plane of a and b.", "The first three moduli are a polycrystal's, as Hill's means of Reuss's and Voigt's bounds, and they give the sound speeds and the Debye temperature. The hydrostatic bulk modulus is a single crystal's, in the limit of zero pressure. The minimum conductivity is Cahill's estimate of what vibrations alone would carry in the same solid fully disordered, at high temperature, and isn't the crystal's.", "An elastically stable crystal can still have unstable vibrations.", "The values leave out spin–orbit coupling.", "The remaining notes are on the crystal's structure and ground state.", "With spin–orbit coupling a gap in r²SCAN is usually too narrow, so it needn't be nearer the real one than the gap without."], "caution": "The crystal's structure or ground state is in some doubt; see the notes after the results.", "values": {"bulk_modulus_GPa": 89.8, "shear_modulus_GPa": 50.7, "young_modulus_GPa": 128, "poisson_ratio": 0.26, "elastically_stable": true, "elastic_constants_GPa": {"C11": 157, "C12": 54.8, "C13": 59.6, "C33": 146, "C44": 54.1, "C14": 4.4, "C15": 0.4}, "density_g_per_cm3": 4.33, "hydrostatic_bulk_modulus_GPa": 89.8, "bulk_modulus_bounds_GPa": [89.8, 89.8], "shear_modulus_bounds_GPa": [50.4, 51.0], "universal_anisotropy_index": 0.05, "bulk_over_shear_modulus": 1.77, "young_moduli_along_x_y_z_GPa": [125, 125, 113], "linear_compressibilities_along_x_y_z_per_TPa": [3.63, 3.63, 3.89], "longitudinal_sound_speed_km_per_s": 6.03, "transverse_sound_speed_km_per_s": 3.42, "mean_sound_speed_km_per_s": 3.8, "debye_temperature_K": 471, "minimum_lattice_thermal_conductivity_W_per_m_K": 1.2}, "structure": {"cell": {"a": 17.777, "c": 7.138}, "sites": [["Sr", "9b", 0.0815, 0.5201, 0], ["Sr", "9b", 0.1923, 0.7762, 0.8184], ["Bi", "3a", 0, 0, 0.0124], ["Bi", "3a", 0, 0, 0.4345], ["Al", "9b", 0.0202, 0.2809, 0.9578], ["Al", "9b", 0.0721, 0.686, 0.1866], ["Al", "9b", 0.0775, 0.878, 0.7805], ["Al", "9b", 0.1959, 0.0772, 0.7059], ["O", "9b", 0.0138, 0.7322, 0.2828], ["O", "9b", 0.0287, 0.1475, 0.6342], ["O", "9b", 0.0554, 0.593, 0.3053], ["O", "9b", 0.062, 0.3841, 0.8606], ["O", "9b", 0.0765, 0.5147, 0.6252], ["O", "9b", 0.0912, 0.0027, 0.2268], ["O", "9b", 0.1303, 0.391, 0.5082], ["O", "9b", 0.1499, 0.1226, 0.8608], ["O", "9b", 0.1836, 0.7649, 0.1881]], "relaxed_in": "r²SCAN", "starting_structure": "a calculated one from the Materials Project"}, "ground_state": {"method": "r²SCAN", "program": "dft", "energy_above_hull_meV_per_atom": 0, "magnetic_order": "none"}, "notes_on_the_results": {"notes": ["The remaining notes are on the crystal's structure and ground state.", "The ground state's band edges weren't searched for again with spin–orbit coupling, so its gap with that may be too wide.", "Without spin–orbit coupling, a wide gap in r²SCAN of an oxide of Bi is typically within about 10% of the measured edge of absorption."]}, "run_times": {"this_property": ["r²SCAN relaxation in a fixed cell for the elastic constants, 5 runs (47 atoms, 36 k-points): from 37 s (3 steps) to 1.8 min (6 steps) on 16 vCPUs (AMD EPYC), summing to 7.3 min."]}}